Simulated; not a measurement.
{"material": "HfO2 with Er on 6.25% of the cation sites and compensating vacancies on 1.56% of the O sites, stress-free", "wanted": "its permittivity, stiffness and piezoelectric constants", "series": ["HfO2 with 2 X on cation sites and 1 anion vacancy, in a cell of 32 formula units, stress-free: the element X changes", "Fluorite oxides with 2 Er on cation sites and 1 anion vacancy, in a cell of 32 formula units, stress-free: the host changes", "HfO2 with 2n Er on cation sites and n anion vacancies, in a cell of 32 formula units, stress-free: the number n changes"], "method": "Plane-wave PAW DFT in our DFT code, at 0 K, in a neutral periodic cell of 32 formula units, Hf30Er2O63, with a smooth cutoff centred at 570 eV (510 in HSE06). Structures were searched with the learned potential PET-MAD, and relaxed on the forces of r²SCAN+rVV10. The cations are in one fixed quasi-random arrangement. Vacancies and guest anions are on the lowest sites that a search of each stress-free phase found. The search for the tetragonal phase leans against forms in which Hf and Zr lose their eighth bond, so such a form can lie lower. The cell's edges are relaxed and its angles held, but for the monoclinic one. The 4f shell of Er is held in the core. Values in r²SCAN, PBEsol, LDA and HSE06 are each relaxed again in that functional, on its own lattice. Gaps are between the last filled and the first empty level on four k-points that include Γ, after a search for lower electronic states. Optical permittivities and Born charges are by perturbation theory, on k-points that our DFT code refines. The ions' harmonic response, the stiffness and the Berry phases are by finite differences on the k-point (¼, ¼, ¼), and in HSE06 on those four points.", "definitions": "Permittivities are relative and at fixed strain, stiffnesses are at fixed field, and piezoelectric constants are the proper ones. All are those of one domain, with no part from moving walls, hopping defects or a change of phase. Axes 1, 2 and 3 are x, y and z, which lie along or near each cell's a, b and c. In the polar phase a is the long axis, and c points along the polarisation as counted from the fluorite structure. The tetragonal phase has a cell like the fluorite's, and its fourfold axis is that of its largest shift, which is usually a. d33f is along c, with the plane across it clamped. A mean is a third of the trace. The effective polar frequency is that at which one vibration with all the Born charges' strength would give the ions' part of the permittivity. The shifts are means along axis 3, for a field or a strain along it, and linearity is tested only there. Coordinations are Hoppe's effective ones.", "known_errors": ["Mean errors of r²SCAN+rVV10 against measurements at room temperature, with marks that were set beforehand: monoclinic and polar fluorites' static permittivity, 17% on 4 values (mark 25%); bulk yttria-stabilised zirconia's static permittivity, 21% on 4 values (mark 20%) and 44% on 1 change with doping, which misses; doped tetragonal and cubic films' static permittivity, 41% on 6 values (mark 25%), which misses; yttria-stabilised zirconia's optical permittivity, 9% on 1 value (mark 10%).", "For HfO2 and its alloys alone, the sizes were off by these amounts: static permittivity −31 to +145% (8 values).", "For ZrO2 and its alloys alone, the sizes were off by these amounts: static permittivity −11 to +27% (6 values); optical permittivity +9% (1 value).", "Laboratories differ by up to about half on these permittivities. Stiffnesses, piezoelectric constants, strained films and uncompensated vacancies weren't checked against measurements.", "Against denser k-meshes, in one or two doped cells, the semilocal permittivities, stiffnesses and e33 moved by 0.2% at most, and the shears' e by under 2%, but the one k-point splits tetragonal HfO2's two equal principal values by up to 6%.", "In 16 polar cells VASP, along our DFT code's patterns of shifts, differed on average by 2.9% in the ions' part of ε33, 3.7% in e33 and 0.6% in C33.", "In 3 doped hafnias, the standard deviation between two or three quasi-random arrangements was 0 to 2% in the monoclinic phase's mean static permittivity, 1 to 5% in the polar one's, 18 to 39% in the tetragonal one's and 7 to 43% in e33.", "In 5 doped zirconias, the standard deviation between two or three quasi-random arrangements was 0 to 1% in the monoclinic phase's mean static permittivity, 1 to 10% in the polar one's, 2 to 7% in the tetragonal one's and 3 to 32% in e33."], "doubts": ["Some of these results are doubtful; see the notes after them."], "phases": {"polar orthorhombic (Pca2₁)": {"mean_static_permittivity": {"r²SCAN+rVV10": 20.9, "r²SCAN": 21.6, "PBEsol": 22.2, "LDA": 21.1, "HSE06": 20.9}, "static_permittivity_11_22_33": {"r²SCAN+rVV10": [18.6, 22.2, 21.9], "r²SCAN": [19.1, 23.1, 22.6], "PBEsol": [19.8, 24.0, 22.9], "LDA": [18.8, 22.8, 21.6], "HSE06": [18.4, 22.1, 22.1]}, "mean_optical_permittivity": {"r²SCAN+rVV10": 4.67, "r²SCAN": 4.65, "PBEsol": 5.07, "LDA": 5.09, "HSE06": 4.36}, "e33_C_per_m2": {"r²SCAN+rVV10": -1.33, "r²SCAN": -1.2, "PBEsol": -1.25, "LDA": -1.39, "HSE06": -1.19}, "e31_C_per_m2": {"r²SCAN+rVV10": -1.34, "r²SCAN": -1.59, "PBEsol": -1.31, "LDA": -1.02, "HSE06": -1.61}, "e32_C_per_m2": {"r²SCAN+rVV10": -1.39, "r²SCAN": -1.38, "PBEsol": -1.33, "LDA": -1.3, "HSE06": -1.33}, "e15_C_per_m2": {"r²SCAN+rVV10": -0.18, "r²SCAN": -0.25, "PBEsol": -0.19, "LDA": -0.11, "HSE06": -0.26}, "e24_C_per_m2": {"r²SCAN+rVV10": 0.61, "r²SCAN": 0.59, "PBEsol": 0.65, "LDA": 0.69, "HSE06": 0.51}, "d33_pm_per_V": {"r²SCAN+rVV10": -2.1, "r²SCAN": -1.6, "PBEsol": -2.0, "LDA": -2.6, "HSE06": -1.6}, "d31_pm_per_V": {"r²SCAN+rVV10": -2.0, "r²SCAN": -3.1, "PBEsol": -2.1, "LDA": -0.8, "HSE06": -3.4}, "d32_pm_per_V": {"r²SCAN+rVV10": -2.0, "r²SCAN": -1.8, "PBEsol": -2.0, "LDA": -2.0, "HSE06": -1.6}, "d15_pm_per_V": {"r²SCAN+rVV10": -2.1, "r²SCAN": -3.1, "PBEsol": -2.3, "LDA": -1.2, "HSE06": -3.3}, "d24_pm_per_V": {"r²SCAN+rVV10": 6.6, "r²SCAN": 6.6, "PBEsol": 7.6, "LDA": 7.6, "HSE06": 5.6}, "d33f_pm_per_V": {"r²SCAN+rVV10": -3.39, "r²SCAN": -3.04, "PBEsol": -3.32, "LDA": -3.55, "HSE06": -2.98}, "C11_C22_C33_GPa": {"r²SCAN+rVV10": [391, 399, 394], "r²SCAN": [368, 397, 396], "PBEsol": [372, 381, 378], "LDA": [409, 400, 392], "HSE06": [361, 403, 401]}, "C23_C13_C12_GPa": {"r²SCAN+rVV10": [131, 120, 154], "r²SCAN": [130, 111, 144], "PBEsol": [128, 118, 149], "LDA": [137, 135, 168], "HSE06": [130, 106, 141]}, "C44_C55_C66_GPa": {"r²SCAN+rVV10": [92, 87, 126], "r²SCAN": [90, 81, 121], "PBEsol": [85, 81, 118], "LDA": [90, 90, 128], "HSE06": [92, 80, 120]}, "Hill_bulk_and_shear_moduli_GPa": {"r²SCAN+rVV10": [221, 111], "r²SCAN": [214, 108], "PBEsol": [213, 104], "LDA": [231, 110], "HSE06": [213, 109]}, "gap_eV": {"r²SCAN+rVV10": 3.81, "r²SCAN": 3.9, "PBEsol": 3.41, "LDA": 3.37, "HSE06": 5.01}, "lattice_constants_A": {"r²SCAN+rVV10": [5.244, 5.032, 5.071], "r²SCAN": [5.26, 5.044, 5.087], "PBEsol": [5.24, 5.032, 5.069], "LDA": [5.193, 4.991, 5.024], "HSE06": [5.258, 5.049, 5.089]}, "what_explains_them_in_r²SCAN+rVV10": {"volume_per_cation_site_A3": 33.45, "density_g_per_cm3": 10.39, "by_element": {"Er": {"coordination": 6.4, "bond_A": 2.245, "bader_charge_e": 2.2, "mean_born_charge_e": 3.91, "shift_against_O_pm_per_MV_per_cm": 0.9, "shift_against_O_pm_per_percent_of_strain": -1.63}, "Hf": {"coordination": 6.7, "bond_A": 2.129, "bader_charge_e": 2.73, "mean_born_charge_e": 5.17, "shift_against_O_pm_per_MV_per_cm": 0.71, "shift_against_O_pm_per_percent_of_strain": -0.97}, "O": {"coordination": 3.4, "bond_A": 2.133, "bader_charge_e": -1.37, "mean_born_charge_e": -2.59}}, "largest_shear_stress_that_the_held_shape_leaves_GPa": 0.6, "anions'_mean_polar_shift_A": 0.273, "vacancies'_and_guest_anions'_sites": [{"what": "anion vacancy", "bonded_sites": ["Er", "Hf", "Hf"], "nearest_dopant_A": 2.0}], "effective_polar_frequency_per_cm": 306, "ions'_part_of_the_permittivity_33": {"linear": 17.3, "between fields of ±1 MV/cm": 17.3}, "with_the_ions_clamped": {"e33_C_per_m2": 0.58, "C33_GPa": 444}, "ions'_part_of_e33_C_per_m2": {"linear": -1.91, "between strains of ±0.5%": -1.91}}}, "tetragonal (P4₂/nmc)": {"mean_static_permittivity": {"r²SCAN+rVV10": 57.3, "r²SCAN": 39.7, "PBEsol": 60.0, "LDA": 42.3, "HSE06": 36.7}, "static_permittivity's_principal_values": {"r²SCAN+rVV10": [19.8, 73.6, 78.5], "r²SCAN": [20.5, 39.9, 58.6], "PBEsol": [21.2, 78.6, 80.2], "LDA": [21.4, 49.8, 55.8], "HSE06": [20.5, 38.3, 51.2]}, "mean_optical_permittivity": {"r²SCAN+rVV10": 4.72, "r²SCAN": 4.66, "PBEsol": 5.13, "LDA": 5.17, "HSE06": 4.39}, "Hill_bulk_and_shear_moduli_GPa": {"r²SCAN+rVV10": [204, 65]}, "gap_eV": {"r²SCAN+rVV10": 4.94, "r²SCAN": 4.97, "PBEsol": 4.37, "LDA": 4.28, "HSE06": 6.05}, "lattice_constants_A": {"r²SCAN+rVV10": [5.151, 5.063, 5.071], "r²SCAN": [5.186, 5.1, 5.079], "PBEsol": [5.145, 5.061, 5.068], "LDA": [5.082, 5.018, 5.027], "HSE06": [5.179, 5.1, 5.08]}, "share_of_Hf_and_Zr_with_eight_bonds_of_those_that_vacancies_allow": {"r²SCAN+rVV10": 0.99, "r²SCAN": 0.53, "PBEsol": 0.99, "LDA": 0.99, "HSE06": 0.53}, "what_explains_them_in_r²SCAN+rVV10": {"volume_per_cation_site_A3": 33.06, "density_g_per_cm3": 10.512, "by_element": {"Er": {"coordination": 7.7, "bond_A": 2.306, "bader_charge_e": 2.23, "mean_born_charge_e": 3.96, "shift_against_O_pm_per_MV_per_cm": 4.1}, "Hf": {"coordination": 6.7, "bond_A": 2.142, "bader_charge_e": 2.74, "mean_born_charge_e": 5.25, "shift_against_O_pm_per_MV_per_cm": 3.6}, "O": {"coordination": 3.4, "bond_A": 2.15, "bader_charge_e": -1.37, "mean_born_charge_e": -2.63}}, "largest_shear_stress_that_the_held_shape_leaves_GPa": 0.6, "anions'_mean_tetragonal_shift_along_a_b_c_A": [0.22, 0.01, 0.05], "vacancies'_and_guest_anions'_sites": [{"what": "anion vacancy", "bonded_sites": ["Hf", "Hf", "Hf", "Hf"], "nearest_dopant_A": 4.0}], "effective_polar_frequency_per_cm": 171, "ions'_part_of_the_permittivity_33": {"linear": 73.0, "between fields of ±1 MV/cm": 90.1}}}, "monoclinic (P2₁/c)": {"mean_static_permittivity": {"r²SCAN+rVV10": 16.9, "r²SCAN": 17.3, "PBEsol": 17.9, "LDA": 17.1, "HSE06": 16.7}, "static_permittivity's_principal_values": {"r²SCAN+rVV10": [14.3, 17.5, 19.0], "r²SCAN": [14.7, 17.8, 19.4], "PBEsol": [15.1, 18.4, 20.2], "LDA": [14.3, 17.6, 19.3], "HSE06": [14.4, 17.1, 18.6]}, "mean_optical_permittivity": {"r²SCAN+rVV10": 4.51, "r²SCAN": 4.48, "PBEsol": 4.87, "LDA": 4.9, "HSE06": 4.2}, "Hill_bulk_and_shear_moduli_GPa": {"r²SCAN+rVV10": [198, 98]}, "gap_eV": {"r²SCAN+rVV10": 4.2, "r²SCAN": 4.28, "PBEsol": 3.76, "LDA": 3.69, "HSE06": 5.41}, "lattice_constants_A": {"r²SCAN+rVV10": [5.29, 5.126, 5.187], "r²SCAN": [5.316, 5.147, 5.188], "PBEsol": [5.294, 5.129, 5.183], "LDA": [5.239, 5.082, 5.146], "HSE06": [5.322, 5.159, 5.184]}, "what_explains_them_in_r²SCAN+rVV10": {"angles_deg": [90.0, 90.0, 99.3], "volume_per_cation_site_A3": 34.7, "density_g_per_cm3": 10.015, "by_element": {"Er": {"coordination": 6.8, "bond_A": 2.256, "bader_charge_e": 2.21, "mean_born_charge_e": 3.85, "shift_against_O_pm_per_MV_per_cm": 0.49}, "Hf": {"coordination": 6.6, "bond_A": 2.123, "bader_charge_e": 2.72, "mean_born_charge_e": 5.1, "shift_against_O_pm_per_MV_per_cm": 0.5}, "O": {"coordination": 3.4, "bond_A": 2.129, "bader_charge_e": -1.36, "mean_born_charge_e": -2.55}}, "largest_shear_stress_that_the_held_shape_leaves_GPa": 0.5, "vacancies'_and_guest_anions'_sites": [{"what": "anion vacancy", "bonded_sites": ["Hf", "Hf", "Hf"], "nearest_dopant_A": 3.6}], "effective_polar_frequency_per_cm": 343, "ions'_part_of_the_permittivity_33": {"linear": 12.9, "between fields of ±1 MV/cm": 12.9}}}}, "changes": {"from": "HfO2, stress-free", "the polar phase's mean static permittivity": {"r²SCAN+rVV10": 0.0, "r²SCAN": 0.0, "PBEsol": -0.1, "LDA": 0.0, "HSE06": 0.1, "methods_agree_on_the_sign": "too close to tell"}, "the polar phase's e33, in C/m²": {"r²SCAN+rVV10": 0.07, "r²SCAN": 0.07, "PBEsol": 0.09, "LDA": 0.08, "HSE06": 0.11, "methods_agree_on_the_sign": "yes"}, "the polar phase's d33 with its plane clamped, in pm/V": {"r²SCAN+rVV10": 0.03, "r²SCAN": 0.06, "PBEsol": 0.1, "LDA": 0.09, "HSE06": 0.13, "methods_agree_on_the_sign": "too close to tell"}, "the tetragonal phase's mean static permittivity": {"r²SCAN+rVV10": -22.3, "r²SCAN": -82.4, "PBEsol": -25.4, "LDA": -13.9, "HSE06": -44.6, "methods_agree_on_the_sign": "yes"}, "the monoclinic phase's mean static permittivity": {"r²SCAN+rVV10": -0.4, "r²SCAN": -0.3, "PBEsol": -0.3, "LDA": -0.4, "HSE06": -0.3, "methods_agree_on_the_sign": "yes"}}, "r²SCAN+rVV10_structure_of_the_polar_phase": {"cell_A": [[10.487, 0.0, 0.0], [0.0, 10.064, 0.0], [0.0, 0.0, 10.142]], "fractional_positions": {"Er": "0.9874 0.9949 0.9979; 0.7667 0.4851 0.7432", "Hf": "0.9842 0.9908 0.5016; 0.0177 0.7560 0.7498; 0.0187 0.7584 0.2497; 0.9838 0.4907 0.9996; 0.9844 0.4908 0.4972; 0.0161 0.2580 0.7503; 0.0175 0.2605 0.2502; 0.7662 0.9874 0.7468; 0.7683 0.9949 0.2542; 0.7402 0.7684 0.0182; 0.7353 0.7596 0.4977; 0.7666 0.4912 0.2501; 0.7341 0.2579 0.0015; 0.7337 0.2556 0.4978; 0.4835 0.9917 0.9974; 0.4825 0.9939 0.4969; 0.4985 0.7642 0.7413; 0.5148 0.7588 0.2487; 0.4858 0.4901 0.0034; 0.4863 0.4878 0.5034; 0.5162 0.2558 0.7511; 0.5161 0.2589 0.2497; 0.2606 0.9928 0.7499; 0.2663 0.9918 0.2483; 0.2340 0.7569 0.9996; 0.2319 0.7579 0.4980; 0.2680 0.4882 0.7507; 0.2682 0.4915 0.2522; 0.2329 0.2617 0.0037; 0.2334 0.2579 0.4998", "O": "0.8574 0.8463 0.8727; 0.8828 0.8511 0.6251; 0.8688 0.8558 0.3775; 0.8785 0.8515 0.1335; 0.9325 0.5937 0.8236; 0.8222 0.5916 0.5557; 0.9364 0.5876 0.3131; 0.8124 0.5882 0.0622; 0.8735 0.3439 0.8782; 0.8850 0.3508 0.6212; 0.8660 0.3555 0.3744; 0.8833 0.3590 0.1269; 0.9311 0.0854 0.8005; 0.8119 0.0832 0.5635; 0.9348 0.0914 0.3215; 0.8109 0.0942 0.0785; 0.6154 0.8613 0.8744; 0.6282 0.8915 0.6251; 0.6153 0.8929 0.3757; 0.6320 0.9015 0.1272; 0.5817 0.6475 0.5930; 0.6845 0.6626 0.3180; 0.5719 0.6591 0.0699; 0.6147 0.3907 0.8773; 0.6279 0.3824 0.6198; 0.6178 0.3964 0.3737; 0.6334 0.3937 0.1262; 0.6792 0.1495 0.8260; 0.5663 0.1550 0.5714; 0.6807 0.1605 0.3211; 0.5620 0.1614 0.0692; 0.3623 0.8565 0.8720; 0.3783 0.8578 0.6197; 0.3654 0.8549 0.3718; 0.3869 0.8557 0.1212; 0.4469 0.5909 0.8244; 0.3253 0.5953 0.5761; 0.4359 0.5921 0.3258; 0.3205 0.5914 0.0735; 0.3678 0.3555 0.8758; 0.3832 0.3541 0.6261; 0.3688 0.3561 0.3773; 0.3824 0.3553 0.1272; 0.4338 0.0843 0.8165; 0.3153 0.0904 0.5698; 0.4338 0.0902 0.3193; 0.3173 0.0883 0.0670; 0.1202 0.8865 0.8690; 0.1323 0.8945 0.6222; 0.1166 0.8952 0.3749; 0.1399 0.8882 0.1281; 0.1877 0.6553 0.8196; 0.0702 0.6575 0.5702; 0.1841 0.6585 0.3219; 0.0655 0.6614 0.0679; 0.1191 0.3954 0.8760; 0.1353 0.3950 0.6263; 0.1189 0.3946 0.3756; 0.1348 0.4027 0.1269; 0.1807 0.1580 0.8251; 0.0670 0.1607 0.5681; 0.1857 0.1607 0.3198; 0.0709 0.1720 0.0760"}}, "notes_on_the_results": {"doubts": ["In r²SCAN and HSE06 the tetragonal cell has distorted with the cell's own period, and only 53% of the Hf and Zr that could have eight bonds keep them. That can halve its permittivity. The other methods are in a less distorted form.", "The tetragonal phase's ions don't respond linearly to fields of ±1 MV/cm in r²SCAN+rVV10, so its linear values may hold only for much smaller ones.", "The methods disagree widely on the tetragonal phase's mean static permittivity: from 36.7 to 60.0."]}, "run_times": ["one phase's search with PET-MAD, and its r²SCAN+rVV10 relaxations in our DFT code, 6 runs (95 atoms): 792 to 3,794 s each on 4 vCPUs (AMD EPYC).", "r²SCAN+rVV10 relaxations and responses to fields and strains, for 3 phases, in our DFT code (95 atoms): 6,631 s on 8 vCPUs (AMD EPYC).", "the phases relaxed again in r²SCAN, in our DFT code, with steps from PET-MAD (95 atoms): 346 s on 4 vCPUs (AMD EPYC).", "r²SCAN relaxations and responses to fields and strains, for 3 phases, in our DFT code (95 atoms): 2,743 s on 8 vCPUs (AMD EPYC).", "the phases relaxed again in PBEsol, in our DFT code, with steps from PET-MAD (95 atoms): 155 s on 4 vCPUs (AMD EPYC).", "PBEsol relaxations and responses to fields and strains, for 3 phases, in our DFT code (95 atoms): 2,672 s on 8 vCPUs (AMD EPYC).", "the phases relaxed again in LDA, in our DFT code, with steps from PET-MAD (95 atoms): 205 s on 4 vCPUs (AMD EPYC).", "LDA relaxations and responses to fields and strains, for 3 phases, in our DFT code (95 atoms): 1,907 s on 8 vCPUs (AMD EPYC).", "HSE06 relaxations and responses to fields and strains, for 3 phases, in our DFT code (95 atoms): 506 s on one H200."]}